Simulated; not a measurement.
{"formula": "U2Co6Al19", "space_group": "C2/m", "property": "orbital make-up of the electronic states", "method": {"name": "r²SCAN, with Löwdin's projections of the states", "program": "our DFT code", "known_error": "In our tests on 61 crystals, our DFT code and VASP agreed within 0.05 eV on a centre and 1 point on a share nine times in ten, but another choice of orbitals often changes a share by 10 to 60% of itself, and typically moves a centre by 0.1 eV, or by 0.3 for an early metal's d and 0.7 for a metal's p."}, "notes": ["Our DFT code projects the states on free atoms' orbitals, made orthogonal by Löwdin's method, and our own script averages over energy, so counts and shares are approximate.", "A shell's centre is the mean energy of the middle 80% of its filled states, over all its element's atoms, and its marks are the means around their 10% and 90% points. Its count includes its share of the bonds, so a formally empty shell has one too.", "Energies are from the Fermi level, and states are counted down to −12 eV, or −17 for U 6d and Al 3p. A shell may have gaps between its marks, so its centre is a mean and needn't be a level. Weight in a distant band can pull a mark far out, and the centre too.", "In reality the 5f states of U are much changed by spin–orbit coupling and by correlation, which are left out, so their figures are only a rough guide.", "Densities of states are of both spins, and are converged to about 5%, except beside narrow peaks and in dips. Those at the Fermi level are averaged over about 0.1 eV, so beside a steep edge they take in its tail.", "The rest of the states lies in shells that aren't named, such as most elements' outer s, or in no orbital, as between the atoms. Most metals' empty p shells aren't projected on, so their neighbours' counts and shares take in part of that weight.", "The d shell of U is wide enough to take in part of the neighbours' states, so its weight in the filled states and at the Fermi level can be too high.", "The remaining notes are on the crystal's structure and ground state.", "A partly filled 5f shell has several states in r²SCAN, and a calculation can end in one that is up to 0.1 eV per atom above the lowest, with another gap and another ranking of the magnetic orders. In our tests, r²SCAN's volumes for metals with moments on uranium ran from 4% too small to 7% too large.", "DFT can miss strong correlation in the 5f bands of uranium, so the real states at the Fermi level may be quite different.", "r²SCAN can give a metal moments that are too large, or that the real one lacks, and can choose the wrong order."], "caution": "The crystal's structure or ground state is in some doubt; see the notes after the results.", "values": {"filled_shells": {"U 6d": {"electrons_per_atom": 3.1, "centre_eV": -3.0, "lower_mark_eV": -6.6, "upper_mark_eV": -0.9}, "U 5f": {"electrons_per_atom": 3.0, "centre_eV": -0.53, "lower_mark_eV": -1.9, "upper_mark_eV": -0.2}, "Co 3d": {"electrons_per_atom": 8.1, "centre_eV": -2.05, "lower_mark_eV": -3.6, "upper_mark_eV": -0.9}, "Al 3p": {"electrons_per_atom": 2.1, "centre_eV": -3.9, "lower_mark_eV": -8.1, "upper_mark_eV": -1.1}}, "states_at_the_fermi_level_per_eV_per_atom": 0.31, "mean_states_per_eV_per_atom_in_ranges_from_the_fermi_level": {"−1.5 to 0 eV": 0.67, "−0.3 to 0 eV": 0.44, "0 to 0.3 eV": 0.28, "0 to 1.5 eV": 0.5}, "shares_at_the_fermi_level_percent": {"Al 3p": 29, "U 5f": 29, "Co 3d": 25, "U 6d": 6, "the rest": 10}, "states_at_the_fermi_level_per_eV_per_atom_of_its_element": {"U 6d": 0.26, "U 5f": 1.22, "Co 3d": 0.34, "Al 3p": 0.13}}, "structure": {"cell": {"a": 17.451, "b": 11.938, "c": 8.115, "beta": 103.97}, "sites": [["U", "4i", 0.2203, 0, 0.2258], ["U", "4i", 0.2207, 0, 0.7461], ["Co", "4i", 0.0603, 0, 0.4051], ["Co", "4i", 0.0617, 0, 0.9059], ["Co", "8j", 0.1157, 0.3016, 0.6704], ["Co", "8j", 0.1206, 0.3002, 0.1883], ["Al", "4g", 0, 0.331, 0], ["Al", "4i", 0.4119, 0, 0.814], ["Al", "4i", 0.4191, 0, 0.3617], ["Al", "8j", 0.027, 0.3256, 0.3633], ["Al", "8j", 0.0522, 0.1175, 0.155], ["Al", "8j", 0.0543, 0.1168, 0.6479], ["Al", "8j", 0.1378, 0.1744, 0.9445], ["Al", "8j", 0.1482, 0.1659, 0.4483], ["Al", "8j", 0.1641, 0.3871, 0.9521], ["Al", "8j", 0.1825, 0.3835, 0.4657], ["Al", "8j", 0.2478, 0.2506, 0.7626]], "relaxed_in": "r²SCAN", "starting_structure": "a measured one from the Crystallography Open Database"}, "ground_state": {"method": "r²SCAN", "program": "our DFT code", "energy_above_hull_meV_per_atom": 0, "magnetic_order": "antiferromagnetic"}, "notes_on_the_results": {"notes": ["Within 1.5 eV of the Fermi level the density of states, per eV and atom and averaged over about 0.1 eV, is highest (1.29) at the lower end of that range. Within 1.5 eV of the Fermi level it is lowest (0.28) at +0.15 eV.", "The remaining notes are on the crystal's structure and ground state.", "The ground state's moments on uranium are the spins alone, without the orbital moments that spin–orbit coupling brings. The real moments on uranium, and their order, may be quite different, and in many such metals they vanish."]}, "run_times": {"this_property": ["Our DFT code, r²SCAN single point with density of states, with its SCF unconverged (108 atoms, 60 k-points, 252-point k-mesh for the density of states, spin-polarised): 33 min on 32 vCPUs (AMD EPYC).", "Our DFT code, r²SCAN single point with density of states, out of memory (108 atoms, 60 k-points, 252-point k-mesh for the density of states, spin-polarised): 11 s on 32 vCPUs (AMD EPYC).", "Our DFT code, r²SCAN single point with density of states (108 atoms, 60 k-points, 252-point k-mesh for the density of states, spin-polarised): 63 min on 32 vCPUs (AMD EPYC).", "Together these used 51 vCPU-hours."]}}